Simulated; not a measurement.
{"formula": "CeMoO4Cl", "space_group": "P2_1/c", "property": "effective masses", "method": {"name": "r²SCAN+U without spin–orbit coupling or phonons, as the bare bands' conductivity masses, averaged over each edge's carriers at 300 K", "program": "The DFT code and BoltzTraP2 26.3.1"}, "notes": ["A carrier's mass is the harmonic mean over directions.", "The distance to the next band is the least at one k-point, among the states within 0.1 eV of the edge.", "A density-of-states mass is that of one band with both spins which would hold as many carriers.", "The moments are held in their order, which a real crystal may have lost at 300 K. Another order, even of nearly the same energy, can halve or double a heavy mass.", "Values are capped at 50 mₑ. A heavier mass is only rough, and the interpolation's noise can make it far too light.", "These masses can depend strongly on the U, and with the same U two codes differed by a quarter in one of our tests. Real carriers in such a crystal may hop as small polarons, which are left out.", "The remaining notes are on the crystal's structure and ground state.", "In our tests on UO₂, CeO₂ and CeF₃, the gap in r²SCAN+U was about 1 to 3 eV too narrow (against the measured gaps in Chen and Kaltsoyannis, J. Phys. Chem. C 126, 11426, 2022; Lukens et al., Chemical Science, 2023; and Itoh et al., Journal of Luminescence, 2009).", "r²SCAN+U can choose the wrong magnetic order, or give one to a crystal that really has none."], "caution": "Some of these results are doubtful; see the notes after them.", "values": {"electron_mass_mₑ": 4.1, "electron_masses_by_direction_mₑ": {"along c": 1.8, "along b": 5.8, "along a": "over 50"}, "electron_density_of_states_mass_mₑ": 5.4, "effective_density_of_conduction_states_at_300_K_per_cm3": 3.2e+20, "conduction_bottom_at": "Γ", "distance_to_the_next_conduction_band_of_its_spin_eV": 0.02, "distance_to_the_conduction_bottom_of_the_other_spin_eV": 0.02, "hole_mass_mₑ": "over 50", "hole_masses_by_direction_mₑ": {"at 4° from c": "over 50", "along b": "over 50", "at 4° from the normal to the bc plane": "over 50"}, "hole_density_of_states_mass_mₑ": 20, "effective_density_of_valence_states_at_300_K_per_cm3": 2.2e+21, "valence_top_at": "Γ", "distance_to_the_next_valence_band_of_its_spin_eV": 0.0, "distance_to_the_valence_top_of_the_other_spin_eV": 1.8}, "structure": {"cell": {"a": 9.601, "b": 5.861, "c": 7.877, "beta": 89.81}, "sites": [["Ce", "4e", 0.2097, 0.6959, 0.3728], ["Mo", "4e", 0.3561, 0.2478, 0.0904], ["O", "4e", 0.2645, 0.5181, 0.0949], ["O", "4e", 0.271, 0.5118, 0.656], ["O", "4e", 0.343, 0.1808, 0.87], ["O", "4e", 0.4646, 0.7349, 0.8783], ["Cl", "4e", 0.0212, 0.2349, 0.8744]], "relaxed_in": "r²SCAN+U (U = 1 eV on Ce and 2.7 eV on Mo)", "starting_structure": "a calculated one from the Materials Project"}, "ground_state": {"method": "r²SCAN+U", "program": "dft", "energy_above_hull_meV_per_atom": 0, "magnetic_order": "ferromagnetic", "kind_of_order_is_decided_in_this_method": false}, "notes_on_the_results": {"notes": ["Electrons, whose edge lies at Γ: 1.79 mₑ along c, 5.82 along b and 210 along a, with a harmonic mean of 4.09. Their density-of-states mass, that of one band with both spins which would hold as many carriers as all their valleys do, is 5.41 mₑ. At the edge's own wavevector, the next band of its spin lies 0.05 eV higher. Among the states within 0.1 eV of the edge, that vertical distance falls to about 0.02 eV. The other spin's edge lies about 0.02 eV higher.", "Holes, whose edge lies at Γ: 71 mₑ at 4° from c, 140 along b and 290 at 4° from the normal to the bc plane, with a harmonic mean of 120. Their density-of-states mass, that of one band with both spins which would hold as many carriers as all their valleys do, is 19.5 mₑ. At the edge's own wavevector, the next band of its spin lies 0.06 eV lower. Among the states within 0.1 eV of the edge, that vertical distance falls to zero. The other spin's edge lies about 1.80 eV lower.", "The gap of these bands, 1.23 eV, is well under HSE06's, 2.70, so their edges may be other states than the real ones, or have other shapes.", "The conduction band may be cerium's 4f, which r²SCAN misplaces.", "The remaining notes are on the crystal's structure and ground state.", "The crystal's relaxation began in space group P2_1/c with 56 atoms in the primitive cell, and ended within 0.03 Å of a smaller cell in that group.", "The magnetic order is undecided, since the lowest states are too close to rank with confidence."], "on_the_method": {"known_error": "We have no test on magnets or on bands as narrow as its electrons' and holes', whose masses depend strongly on the functional and the U, and whose real carriers often hop as small polarons."}}, "run_times": {"this_property": ["r²SCAN+U single point with band energies, 5 runs (28 atoms, 90 k-points, spin-polarised): from 2.3 min (bands at 39 k-points) to 6.3 min (bands at 320 k-points) on 16 vCPUs, summing to 21 min.", "BoltzTraP2, band interpolation and Boltzmann transport (28 atoms, 14 bands, 514 irreducible k-points): 9 s on 4 vCPUs (AMD EPYC).", "Together these used 5.6 vCPU-hours."]}}